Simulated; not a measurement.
{"material": "P2₁/c Pd₇Se₂(001) on P6₃/mcm Hf₅Al₃N(10-10)", "family": "joints between two conductors", "design": {"substrate": "Hf5Al3N", "film": "Pd7Se2", "fit": 1}, "method": "One abrupt interface between two stoichiometric slabs in vacuum, at 0 K, with the film strained to the substrate. Indices are on the axes of each space group's standard setting. Each crystal was relaxed beforehand in r²SCAN+rVV10 in VASP. The learned potential PET-MAD ranked its faces and endings, and with D3 chose the arrangement, and but for magnetic metals and some other magnets set the film's thinning and inner displacements and each slab's far face, which DFT holds as they are. r²SCAN+rVV10 in our DFT code (PAW, 480 eV, dipole correction) relaxed up to 6 Å on each side of the interface, and the same atoms of each slab alone, for up to three pairs of endings. The values are those of the pair with the highest work of separation less the cost of its two cuts, which is the potential's less what the bare slabs gain in DFT.", "check_against_measurements": {"summary": "The works were compared with published values for 30 pairs. The 6 pairs of solid elements, whose values rest on estimated surface energies, were 0.27 J/m² off (root mean square), but the 24 of a metal on a carbide, nitride or boride, mostly measured as liquid drops and then raised by 28% (the median by which the solid metals' calculated surface energies exceed their liquids' measured surface tensions), were 1.3 J/m² too high on average, and their differences hardly beat predicting none (1.15 against 1.26 J/m²). The work functions of 41 faces, nearly all of elements, were 0.31 eV off, and 0.11 eV too low on average. Works between other compounds, and the distance, are unchecked. About a fifth of the library was added after this comparison: most of its magnets, ordered alloys and semimetals, every crystal of over 24 atoms, and those with Pr, Nd or a noble gas.", "properties": {"work of separation": {"bar": "missed, with an error in a change of 1.18 J/m², against a bar of 0.45 and 1.44 for predicting no change", "least_change_taken_as_resolved": "1.45 J/m²"}, "contact potential": {"bar": "missed, with an error in a change of 0.41 eV, against a bar of 0.30 and 0.82 for predicting no change", "least_change_taken_as_resolved": "0.45 eV"}}}, "warnings": ["Nothing tests how far the two crystals would react in time, or whether this interface could be grown. Other faces, endings or oxygen contents can give very different values."], "caution": "Some of these results are doubtful; see the notes after them.", "substrate": {"formula": "Hf5Al3N", "space_group": "P6_3/mcm", "lattice_lengths_A": [8.031, 8.031, 5.629], "face": "(10-10)", "cells_in_the_ending": 1, "outer_planes_before_relaxing": "Al₂, Hf₂ at 0.5 Å, Hf₂ at 1.2 Å, Hf₂Al₂N₂ at 2.8 Å", "on_the_relaxed_bare_face": "each element's outermost atom lies at a depth of 0.0 Å for Al, 0.6 Å for Hf and 2.9 Å for N", "bare_work_function_eV": 4.72}, "film": {"formula": "Pd7Se2", "space_group": "P2_1/c", "lattice_lengths_A": [5.568, 5.364, 9.458], "face": "(001)", "cells_in_the_ending": 1, "outer_planes_before_relaxing": "Pd, Pd at 0.7 Å, PdSe at 1.3 Å, Pd at 2.0 Å", "on_the_relaxed_bare_face": "each element's outermost atom lies at a depth of 0.0 Å for Se and 0.2 Å for Pd", "note": "The lattice lengths are the unstrained crystal's, and the bare levels the strained film's.", "bare_work_function_eV": 4.97}, "fit": "3 cells of Pd₇Se₂(001) on 2 of Hf₅Al₃N(10-10), with [100] along [0001], in 90.4 Å² and 153 atoms; the film is strained by +1.1% and −0.2% in the plane and −0.5% along its normal", "values": {"work_of_separation_J_per_m2": 4.19, "shortest_distance_across_A": 2.35, "contact_potential_eV": 0.25}, "standard_errors": {}, "definitions": {"work_of_separation_J_per_m2": "The energy to part the interface into two relaxed slabs, with the film still strained.", "shortest_distance_across_A": "The shortest distance between an atom of the substrate and one of the film.", "contact_potential_eV": "The film's work function less the substrate's, on the bare faces that join."}, "search": ["the learned potential PET-MAD, with D3's dispersion, relaxed 32 placings of 2 pairs of endings, and has a work of separation of 4.41 J/m² for this one", "Hf₅Al₃N ends, before relaxing and in one cell of its face, in Al₂, Hf₂ at 0.5 Å, Hf₂ at 1.2 Å, Hf₂Al₂N₂ at 2.8 Å", "Pd₇Se₂ ends, before relaxing and in one cell of its face, in Pd, Pd at 0.7 Å, PdSe at 1.3 Å, Pd at 2.0 Å"], "other_endings": ["in the same DFT with Pd₇Se₂ ending in Pd, PdSe at 0.6 Å, Pd at 1.3 Å, Pd at 2.1 Å, which ranks 0.69 J/m² behind: contact potential +0.37 eV and work of separation 3.49 J/m², with a bare work function of 5.09 eV for Pd₇Se₂ and Pd–Al nearest across (its joined cell's furthest atom, of Pd, moved 1.54 Å; less sure, for a rearranged joined cell)"], "bonding": "shortest distance across 2.35 Å (Pd–Al, the film's atom first); contacts within 1.17 times their covalent radii and 0.7 Å of both atoms' shortest: Pd–Al 15.5 per nm² at 2.35–2.80 Å, Pd–Hf 24.3 per nm² at 2.58–3.08 Å, Se–Hf 5.5 per nm² at 2.72–3.38 Å, Se–Al 1.1 per nm² at 2.74 Å", "structure": {"cell_A": [[5.629, 0.0, 0.0], [0.0, 16.062, 0.0], [0.0, 0.0, 40.32]], "symbols": "Al Al Hf Hf Hf Hf Hf Hf Al Al N N Hf Hf Hf Hf Al Al Al Al Hf Hf Hf Hf Hf Hf Al Al N N Hf Hf Hf Hf Al Al Al Al Hf Hf Hf Hf Hf Hf Al Al N N Hf Hf Hf Hf Al Al Al Al Hf Hf Hf Hf Hf Hf Al Al N N Hf Hf Hf Hf Al Al Pd Se Pd Pd Pd Pd Se Pd Pd Pd Se Pd Pd Pd Pd Se Pd Pd Pd Se Pd Pd Pd Pd Se Pd Pd Pd Se Pd Pd Pd Pd Se Pd Pd Pd Se Pd Pd Pd Pd Se Pd Pd Pd Se Pd Pd Pd Pd Se Pd Pd Pd Se Pd Pd Pd Pd Se Pd Pd Pd Se Pd Pd Pd Pd Se Pd Pd Pd Se Pd Pd Pd Pd Se Pd Pd", "substrate_atoms": 72, "positions_from_the_learned_potential_A": [[4.22, 5.57, 6.6], [1.41, 2.46, 6.6], [0.0, 8.03, 7.18], [2.82, 8.03, 7.18], [1.41, 4.93, 7.99], [4.22, 3.1, 7.99], [4.22, 5.83, 9.5], [1.41, 2.2, 9.49], [4.22, 0.77, 9.51], [1.41, 7.26, 9.51], [0.0, 4.01, 9.53], [2.82, 4.01, 9.53], [4.22, 3.11, 11.1], [1.41, 4.92, 11.1], [0.0, 0.0, 11.83], [2.81, 0.0, 11.83], [1.41, 2.39, 12.32], [4.22, 5.64, 12.32], [4.22, 1.62, 13.66], [1.41, 6.41, 13.66], [0.0, 4.02, 14.15], [2.81, 4.02, 14.15], [1.42, 0.91, 14.88], [4.22, 7.13, 14.89], [4.25, 1.84, 16.45], [1.39, 6.21, 16.49], [4.16, 4.78, 16.48], [1.4, 3.26, 16.49], [0.02, 16.03, 16.44], [2.84, 0.01, 16.47], [4.22, 7.14, 18.0], [1.43, 0.9, 17.95], [5.58, 4.2, 18.8], [2.8, 3.92, 18.86], [1.52, 6.46, 19.32], [4.43, 1.65, 19.15], [4.22, 13.6, 6.6], [1.41, 10.49, 6.6], [0.0, 0.0, 7.18], [2.82, 0.0, 7.18], [1.41, 12.96, 7.99], [4.22, 11.13, 7.99], [4.22, 13.86, 9.5], [1.41, 10.23, 9.49], [4.22, 8.8, 9.51], [1.41, 15.29, 9.51], [0.0, 12.04, 9.53], [2.82, 12.05, 9.53], [4.22, 11.14, 11.1], [1.41, 12.95, 11.1], [0.0, 8.03, 11.83], [2.81, 8.03, 11.83], [1.41, 10.43, 12.32], [4.22, 13.67, 12.32], [4.22, 9.65, 13.66], [1.41, 14.44, 13.66], [0.0, 12.05, 14.15], [2.81, 12.05, 14.15], [1.41, 8.94, 14.89], [4.23, 15.16, 14.89], [4.24, 9.87, 16.43], [1.42, 14.21, 16.53], [4.21, 12.83, 16.46], [1.42, 11.28, 16.47], [0.01, 8.03, 16.45], [2.82, 8.05, 16.44], [4.26, 15.16, 18.03], [1.43, 8.97, 18.02], [0.02, 12.14, 18.77], [2.86, 12.04, 18.81], [1.56, 14.52, 19.45], [4.32, 9.66, 19.15], [0.02, 5.84, 33.01], [3.52, 4.79, 33.72], [4.84, 3.17, 32.55], [2.76, 1.29, 32.36], [1.98, 4.0, 31.87], [4.69, 5.26, 30.6], [0.76, 1.98, 31.07], [3.74, 2.57, 30.1], [1.99, 0.41, 29.6], [0.59, 3.44, 29.01], [3.76, 4.36, 28.43], [5.21, 1.01, 28.16], [2.66, 2.31, 27.62], [1.92, 4.98, 26.81], [5.01, 3.66, 26.28], [0.84, 1.69, 26.0], [4.06, 0.84, 25.55], [2.51, 3.12, 24.91], [0.74, 5.27, 24.21], [4.01, 4.58, 23.63], [5.52, 2.58, 23.68], [3.04, 1.24, 22.91], [2.18, 3.68, 22.2], [0.58, 5.55, 21.34], [1.21, 2.32, 20.45], [4.57, 3.07, 21.17], [2.84, 0.36, 20.37], [0.02, 11.19, 33.01], [3.52, 10.15, 33.72], [4.84, 8.52, 32.55], [2.76, 6.64, 32.36], [1.98, 9.35, 31.87], [4.69, 10.62, 30.6], [0.76, 7.34, 31.07], [3.74, 7.93, 30.1], [1.99, 5.76, 29.6], [0.59, 8.79, 29.01], [3.76, 9.72, 28.43], [5.21, 6.36, 28.16], [2.66, 7.66, 27.62], [1.92, 10.33, 26.81], [5.01, 9.02, 26.28], [0.84, 7.04, 26.0], [4.04, 6.21, 25.55], [2.57, 8.51, 24.85], [0.76, 10.55, 24.23], [4.04, 10.09, 23.58], [5.06, 7.71, 23.35], [2.71, 6.52, 22.83], [2.87, 8.18, 20.45], [1.52, 10.45, 20.56], [1.47, 8.67, 22.54], [5.61, 8.07, 20.5], [3.76, 5.69, 20.47], [0.02, 0.48, 33.01], [3.52, 15.5, 33.72], [4.84, 13.88, 32.55], [2.76, 12.0, 32.36], [1.98, 14.71, 31.87], [4.69, 15.97, 30.6], [0.76, 12.69, 31.07], [3.74, 13.28, 30.1], [1.99, 11.12, 29.6], [0.59, 14.15, 29.01], [3.76, 15.07, 28.43], [5.21, 11.72, 28.16], [2.66, 13.02, 27.62], [1.92, 15.69, 26.81], [5.01, 14.37, 26.28], [0.84, 12.39, 26.0], [4.02, 11.58, 25.52], [2.47, 13.88, 24.89], [0.76, 16.05, 24.17], [4.04, 15.28, 23.63], [5.43, 13.22, 23.63], [2.64, 12.05, 22.91], [1.96, 14.66, 22.21], [5.63, 0.04, 20.63], [0.71, 12.73, 21.33], [4.02, 13.84, 20.53], [4.31, 10.99, 21.11]], "relaxed_positions_A": [[4.22, 5.57, 6.6], [1.41, 2.46, 6.6], [0.0, 8.03, 7.18], [2.82, 8.03, 7.18], [1.41, 4.93, 7.99], [4.22, 3.1, 7.99], [4.22, 5.83, 9.5], [1.41, 2.2, 9.49], [4.22, 0.77, 9.51], [1.41, 7.26, 9.51], [0.0, 4.01, 9.53], [2.82, 4.01, 9.53], [4.22, 3.11, 11.1], [1.41, 4.92, 11.1], [0.0, 0.0, 11.83], [2.81, 0.0, 11.83], [1.41, 2.39, 12.32], [4.22, 5.64, 12.32], [4.22, 1.62, 13.66], [1.41, 6.41, 13.66], [0.0, 4.02, 14.15], [2.81, 4.02, 14.15], [1.41, 0.91, 14.89], [4.22, 7.13, 14.9], [4.24, 1.83, 16.46], [1.4, 6.22, 16.49], [4.16, 4.77, 16.48], [1.41, 3.27, 16.49], [0.02, 16.03, 16.47], [2.83, 0.01, 16.48], [4.26, 7.12, 18.03], [1.42, 0.91, 17.97], [5.58, 4.19, 18.82], [2.77, 3.92, 18.91], [1.52, 6.47, 19.31], [4.41, 1.66, 19.16], [4.22, 13.6, 6.6], [1.41, 10.49, 6.6], [0.0, 0.0, 7.18], [2.82, 0.0, 7.18], [1.41, 12.96, 7.99], [4.22, 11.13, 7.99], [4.22, 13.86, 9.5], [1.41, 10.23, 9.49], [4.22, 8.8, 9.51], [1.41, 15.29, 9.51], [0.0, 12.04, 9.53], [2.82, 12.05, 9.53], [4.22, 11.14, 11.1], [1.41, 12.95, 11.1], [0.0, 8.03, 11.83], [2.81, 8.03, 11.83], [1.41, 10.43, 12.32], [4.22, 13.67, 12.32], [4.22, 9.65, 13.66], [1.41, 14.44, 13.66], [0.0, 12.05, 14.15], [2.81, 12.05, 14.15], [1.42, 8.94, 14.9], [4.22, 15.16, 14.9], [4.25, 9.86, 16.45], [1.42, 14.22, 16.54], [4.2, 12.81, 16.46], [1.44, 11.29, 16.47], [0.02, 8.03, 16.48], [2.83, 8.04, 16.48], [4.23, 15.14, 18.03], [1.46, 8.99, 18.03], [0.03, 12.14, 18.76], [2.86, 12.03, 18.84], [1.59, 14.49, 19.46], [4.36, 9.66, 19.19], [0.04, 5.86, 33.05], [3.54, 4.82, 33.76], [4.86, 3.19, 32.59], [2.78, 1.31, 32.4], [2.0, 4.02, 31.91], [4.7, 5.29, 30.64], [0.78, 2.01, 31.11], [3.76, 2.6, 30.14], [2.01, 0.43, 29.64], [0.61, 3.46, 29.05], [3.78, 4.39, 28.47], [5.23, 1.03, 28.2], [2.68, 2.33, 27.67], [1.94, 5.01, 26.86], [5.02, 3.69, 26.32], [0.86, 1.71, 26.04], [4.07, 0.87, 25.59], [2.51, 3.14, 24.94], [0.72, 5.31, 24.26], [4.0, 4.64, 23.7], [5.49, 2.64, 23.69], [3.0, 1.24, 22.95], [2.2, 3.7, 22.26], [0.6, 5.47, 21.27], [1.2, 2.28, 20.56], [4.52, 3.03, 21.17], [2.85, 0.32, 20.39], [0.04, 11.21, 33.05], [3.54, 10.17, 33.76], [4.86, 8.55, 32.59], [2.78, 6.67, 32.4], [2.0, 9.38, 31.91], [4.7, 10.64, 30.64], [0.78, 7.36, 31.11], [3.76, 7.95, 30.14], [2.01, 5.79, 29.64], [0.61, 8.82, 29.05], [3.78, 9.74, 28.47], [5.23, 6.39, 28.2], [2.68, 7.69, 27.67], [1.94, 10.36, 26.86], [5.02, 9.04, 26.32], [0.86, 7.07, 26.04], [4.07, 6.26, 25.6], [2.6, 8.55, 24.87], [0.76, 10.6, 24.28], [4.06, 10.15, 23.64], [4.97, 7.73, 23.27], [2.64, 6.54, 22.86], [2.88, 8.17, 20.44], [1.49, 10.41, 20.58], [1.44, 8.68, 22.6], [5.62, 8.03, 20.51], [3.73, 5.68, 20.53], [0.04, 0.51, 33.05], [3.54, 15.53, 33.76], [4.86, 13.9, 32.59], [2.78, 12.02, 32.4], [2.0, 14.73, 31.91], [4.7, 16.0, 30.64], [0.78, 12.72, 31.11], [3.76, 13.31, 30.14], [2.01, 11.14, 29.64], [0.61, 14.17, 29.05], [3.78, 15.1, 28.47], [5.23, 11.74, 28.2], [2.68, 13.04, 27.67], [1.94, 15.71, 26.86], [5.02, 14.4, 26.32], [0.86, 12.42, 26.04], [4.03, 11.62, 25.58], [2.49, 13.92, 24.92], [0.78, 16.1, 24.22], [4.07, 15.32, 23.67], [5.4, 13.25, 23.63], [2.66, 12.08, 22.96], [1.91, 14.65, 22.23], [5.64, -0.03, 20.54], [0.68, 12.71, 21.33], [3.97, 13.8, 20.6], [4.28, 10.99, 21.13]], "largest_force_eV_per_A": 0.027}, "notes_on_the_results": {"warnings": ["The joined cell has rearranged, moving an atom of Pd in Pd₇Se₂ by 2.1 Å, and another search could end elsewhere.", "In the joined cell, through much of the slab of Pd₇Se₂, some distances between neighbours have changed by about 0.4 Å beyond any strain, so it may no longer have the structure that is named."]}, "run_times": ["structure search with the learned potential PET-MAD and D3 (153 atoms): 387 s on 16 vCPUs (AMD EPYC).", "r²SCAN+rVV10 relaxation of a slab in our DFT code, 5 runs (72 to 153 atoms): 204 to 1,415 s each on 16 vCPUs (AMD EPYC, Intel Xeon).", "r²SCAN+rVV10 single point of a slab in our DFT code, 5 runs (72 to 153 atoms): 88 to 852 s each on 16 vCPUs (Intel Xeon)."]}